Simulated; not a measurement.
{"formula": "TaCu4Au5", "space_group": "P4/mmm", "property": "optical response and colour of a metal", "method": {"name": "r²SCAN", "program": "dft", "known_error": "In our tests on 21 metals, its reflectance near 633 nm missed the measured one by 4 percentage points in the median, but by 19 to 28 in copper, TiN and AuAl₂, and in an earlier test by 38 in VN."}, "notes": ["The spectrum is that of independent particles, without local fields or spin–orbit coupling. The free electrons' damping isn't calculated, but taken as 0.1 eV. The transitions between bands are smeared by 0.1 eV, and their lifetimes, which would smooth peaks and dips, are left out.", "A reflectance is a flat surface's at normal incidence, and the colour is that of its mirror reflection in daylight. They and ε are means over polarisations. The film is free-standing and has that mean ε, and the sunlight is AM1.5G. The sphere is far smaller than the wavelength, and a value for a range is a mean over photon energy.", "r²SCAN puts the filled d bands of Cu and Au too high, so any transitions from them begin too low, in a true metal by some tenths of an eV.", "The lowest plasmon is taken as the first energy at which ε₁ rises through zero with an ε₂ under 2, or under 5 if that zero is sharp."], "structure": {"cell": {"a": 2.911, "c": 17.799}, "sites": [["Ta", "1a", 0, 0, 0], ["Cu", "2g", 0, 0, 0.2111], ["Cu", "2g", 0, 0, 0.4035], ["Au", "1d", 0.5, 0.5, 0.5], ["Au", "2h", 0.5, 0.5, 0.1124], ["Au", "2h", 0.5, 0.5, 0.307]], "relaxed_in": "r²SCAN", "starting_structure": "a calculated one from the Alexandria database"}, "values": {"unscreened_plasma_energy_of_free_electrons_eV": 6.34, "least_unscreened_plasma_energy_over_polarisations_eV": 5.15, "polarisation_of_plasmon_and_onset": "across c", "lowest_plasmon_eV": null, "interband_onset_eV": null, "reflectance_percent": {"450 nm": 55, "550 nm": 62, "633 nm": 67, "650 nm": 70}, "permittivity_at_633_nm": {"ε1": -9.8, "ε2": 10}, "interband_ε2": {"0.5 eV": 118, "0.75 eV": 68, "1 eV": 45, "1.25 eV": 20, "1.5 eV": 11, "2 eV": 10, "3 eV": 8.1, "5 eV": 6.2}, "plasmonic_quality_−ε1/ε2_at_633_nm": 0.94, "colour_CIELAB": {"L*": 83, "a*": 1, "b*": 7, "C*": 7}, "sunlight_absorbed_by_an_opaque_piece_percent": 25, "daylight_through_a_10_nm_film_percent": 34, "width_of_hyperbolic_range_eV": 0.0, "absorption_of_a_small_sphere_in_water_um2_per_um3": {"400 to 700 nm": 24, "700 to 1350 nm": 2.3}, "mean_interband_ε2_from_800_to_2500_nm": 46}, "ground_state": {"method": "r²SCAN", "program": "dft", "energy_above_hull_meV_per_atom": 22, "magnetic_order": "none"}, "notes_on_the_results": {"notes": ["The free electrons' plasma energy is 6.34 eV (6.9 across c and 5.1 along c). The plasmon is given for light polarised across c, where the crystal conducts best. That polarisation's ε₁ first rises through zero at 6.42 eV, but with an ε₂ of 4.7 that is too damped to count as a plasmon. With such a loss a zero counts only if its width is under a fifth of its energy, and this one's width is more than that energy. That polarisation has no plasmon up to 24 eV.", "Up to 8 eV, the mean ε₂ of the transitions between bands has a local peak of 11 at 2.2 eV. For light polarised across c, the ε₂ of the transitions between bands is already over 1 at 0.3 eV, the lowest energy that is looked at, so no onset is given.", "At 633 nm, depending on the polarisation, it reflects 68% across c and 66% along c, a contrast of 2 points.", "The absorption of a small sphere of it in water has no strong, clear peak between 0.5 and 5 eV, but rises to 69 μm² per μm³ by 5 eV. The sphere's plasmon needs ε₁ near −3.5 and a small ε₂.", "From 4.34 eV to 5.37 eV, ε₁ is negative for one polarisation and positive for another, and that is the widest of several such stretches. But to count as hyperbolic it has to be larger in size than ε₂ in both, and no such range is 0.05 eV wide. Within that stretch it comes nearest at 4.48 eV, where ε is −0.95 + 5.9i across c and 0.47 + 6.0i along c."]}, "run_times": {"this_property": ["r²SCAN single point with independent-particle optics (10 atoms, 484 k-points, 242-point k-mesh for the optics, 149 bands, k·p interpolation between the k-points): 1.9 min on 4 vCPUs (AMD EPYC)."]}}